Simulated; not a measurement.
{"formula": "TaIrB", "space_group": "Pmma", "property": "electric field gradients and quadrupole couplings", "method": {"name": "r²SCAN", "program": "dft", "known_error": "These runs use's own PAW data, which differ from the ground state's."}, "notes": ["The gradients are for atoms at rest. Vzz is the tensor's principal value of largest size. A coupling is the size of eQVzz/h, for the isotope's tabulated quadrupole moment Q (Stone, IAEA, INDC(NDS)-0833, 2021). A site's number counts its element's sites in the structure's order.", "Spin–orbit coupling is left out, which can move the gradients at and beside Ta and Ir. In our tests it moved some heavy elements' by next to nothing, and Bi's in Bi₂Se₃ by over half."], "values": {"sites": {"Ta1": {"Vzz_1e21_V_per_m2": -11.6, "asymmetry": 0.13, "isotope": "181Ta", "quadrupole_coupling_size_MHz": 888, "highest_NQR_line_MHz": 190}, "Ta2": {"Vzz_1e21_V_per_m2": -6.15, "asymmetry": 0.15, "isotope": "181Ta", "quadrupole_coupling_size_MHz": 472, "highest_NQR_line_MHz": 101}, "Ir1": {"Vzz_1e21_V_per_m2": -5.63, "asymmetry": 0.55, "Vzz_axis": "along b", "isotope": "191Ir", "quadrupole_coupling_size_MHz": 111, "highest_NQR_line_MHz": 58.2}, "Ir2": {"Vzz_1e21_V_per_m2": -6.35, "asymmetry": 0.67, "Vzz_axis": "at 66° to its shortest bond (to B)", "isotope": "191Ir", "quadrupole_coupling_size_MHz": 125, "highest_NQR_line_MHz": 67.1}, "B1": {"Vzz_1e21_V_per_m2": -0.42, "asymmetry": 0.53, "isotope": "11B", "quadrupole_coupling_size_MHz": 0.417, "highest_NQR_line_MHz": 0.218}, "B2": {"Vzz_1e21_V_per_m2": 0.26, "asymmetry": 0.09, "isotope": "11B", "quadrupole_coupling_size_MHz": 0.259, "highest_NQR_line_MHz": 0.13}}}, "structure": {"cell": {"a": 10.461, "b": 3.508, "c": 6.09}, "sites": [["Ta", "2e", 0.25, 0, 0.1452], ["Ta", "4i", 0.041, 0, 0.7759], ["Ir", "2f", 0.25, 0.5, 0.8051], ["Ir", "4j", 0.1233, 0.5, 0.4212], ["B", "2e", 0.25, 0, 0.568], ["B", "4j", 0.086, 0.5, 0.0486]], "relaxed_in": "r²SCAN", "starting_structure": "a calculated one from the Alexandria database"}, "ground_state": {"method": "r²SCAN", "program": "dft", "energy_above_hull_meV_per_atom": 95, "magnetic_order": "none"}, "notes_on_the_results": {"notes": ["By Löwdin's projections in the DFT code, Ir1's d orbitals hold 7.78 electrons, and dxy + dx²−y² − (dxz + dyz)/2 − dz² is −0.17, with z along the axis of Vzz; Ir2's d orbitals hold 7.82 electrons, and dxy + dx²−y² − (dxz + dyz)/2 − dz² is +0.01, with z along the axis of Vzz. These counts move charge from anions to cations, so they compare only between sites with like neighbours, and to about 0.03 electron. A positive imbalance makes Vzz more positive, but uneven p orbitals, which aren't counted, often outweigh it.", "The gradient at Ir1 and Ir2 is less sure than the known error says.", "At Ta1, Ta2, B1 and B2, a coarser mesh of k-points may change the gradient by up to a quarter, or by 0.04 × 10²¹ V/m² where it is small."]}, "run_times": {"this_property": ["r²SCAN single point with electric field gradients (18 atoms, 880 k-points): 4.3 min on 4 vCPUs (Intel Xeon).", "r²SCAN single point with electric field gradients on a coarser k-mesh as a check (18 atoms, 392 k-points): 99 s on 4 vCPUs (Intel Xeon).", "r²SCAN single point (18 atoms, 392 k-points): 22 s on 16 vCPUs (Intel Xeon).", "Together these used 30 vCPU-minutes."]}}